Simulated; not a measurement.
{"formula": "EuFe4P12", "space_group": "Im-3", "property": "magnetic ground state among collinear orders", "method": {"name": "r²SCAN", "program": "dft", "known_error": "On metals of V to Ni other than oxides and halides in our tests, it told rightly whether a magnet has a net moment or is an antiferromagnet in 82 of 96, made strong magnets' net moments 14% too large on average, and gave moments to 13 of 22 that have no magnetic order. Its competing phases and elements may have used one too. Put on one zero, their energies agreed within 0.13 meV per atom in nine of ten, but about one magnetic run in fifty ended in another state."}, "notes": ["The moments are spins alone, and a site's is that within a sphere whose radius is about 0.4 of its atom's shortest bond.", "The polarisation is averaged over about 0.1 eV.", "Eu's filled 4f levels lie too high, and can add states of one spin at the Fermi level, so the polarisation may be far too large.", "r²SCAN puts Eu's filled 4f levels too high, which narrows the gap of a compound of divalent Eu or closes it, and its volume can be 5% too small.", "In our tests r²SCAN made most magnetic metals' net moments too large, a few by over half. A weak moment can be several times too large, and even a large one may not be real."], "caution": "Some of these results are doubtful; see the notes after them.", "values": {"magnetic_order": "ferrimagnetic", "kind_of_order_is_decided_in_this_method": true, "net_moment_μB_per_formula_unit": 5.21, "magnetisation_T": 0.26, "site_moments_μB": {"Eu": 6.61, "Fe": -0.41}, "spin_polarisation_at_fermi_level_percent": 84, "list_of_orders": [{"order": "the ground state's order (spins opposed in none of the Fe–Fe pairs at 3.89 Å, none at 5.51 Å, none of the Eu–Eu pairs at 6.75 Å and all of the Eu–Fe pairs at 3.37 Å)", "energy_meV_per_magnetic_atom": 0}, {"order": "spins opposed in none of the Fe–Fe pairs at 3.89 Å, half at 5.51 Å, half of the Eu–Eu pairs at 6.75 Å and all of the Eu–Fe pairs at 3.37 Å (0.4 μB on only half of the Fe)", "energy_meV_per_magnetic_atom": 128}, {"order": "spins opposed in all of the Fe–Fe pairs at 3.89 Å, none at 5.51 Å, all of the Eu–Eu pairs at 6.75 Å and half of the Eu–Fe pairs at 3.37 Å (0.2 μB on Fe)", "energy_meV_per_magnetic_atom": 171}]}, "structure": {"cell": {"a": 7.79}, "sites": [["Eu", "2a", 0, 0, 0], ["Fe", "8c", 0.25, 0.25, 0.25], ["P", "24g", 0, 0.1496, 0.3527]], "relaxed_in": "r²SCAN", "starting_structure": "a calculated one from the Materials Project"}, "ground_state": {"method": "r²SCAN", "program": "dft", "energy_above_hull_meV_per_atom": 0}, "notes_on_the_results": {"notes": ["By their coarse meshes of k-points, the list's energies can be several meV off.", "This is the lowest state found from 13 collinear starts. The list's distances and energies, per Eu, are from rougher runs with fewer k-points, on the structure relaxed from parallel spins. Some spins of a parallel start turned over by themselves, so there is no relaxed parallel state to compare with. The list leaves out further states, from +180 up."]}}